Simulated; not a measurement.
{"film": "amorphous In–Ga–Zn oxide (In:Ga:Zn = 1:2:1)", "defect": "one added H", "method": "Plane-wave PAW DFT in VASP 6.6.1, with the potentials In_d, Ga_d_GW, Zn, O and H, at 450 eV, in a periodic amorphous cell of about 72 metal atoms, made self-consistent at the one k-point (¼, ¼, ¼). Each run begins with a rough one in PBEsol, which in a charged cell gives a BRMIX warning, as it starts from neutral atoms. Every run is a single point at a structure that r²SCAN relaxed in our DFT code, in a cell that a learned potential had quenched. A defect's structure is a minimum from a search about one site. It needn't be the lowest there, nor its charge the stable one. The cell has one defect for about 100 O, and a uniform background cancels any charge. Its O are matched to the perfect film's by the least movement, which also names any vacant site, and a distance from the defect is from the nearest of that site and its H. r²SCAN and LAK are meta-GGAs, and HSE06 is a screened hybrid. A shift is a core electron's binding energy, as XPS sees it, less its element's mean in the perfect cell. An initial-state shift has no hole, and is that of the depth of r²SCAN's 1s level, for the metals too. A shift with the hole comes from the cost in total energy of taking an electron from one atom's O 1s, In 3d, Ga 2p or Zn 2p shell and out of the cell, while the valence electrons relax, without spin, and the atoms and the other core electrons are held. That cost less the 1s level's depth is set against its mean over eight O, or two atoms of that metal, drawn at random from the perfect cell, and the difference is added to the initial-state shift. A defect's cell is aligned with the perfect one on the levels of the half of the atoms that lie furthest from the defect. The atoms described are any hydroxyl's O, the nearest metal to any H on metal and, where electrons are trapped, the nearby metal or pair of metals whose spheres gain most s electrons in r²SCAN. Beside an H, those must also match the metals that hold the electrons in our DFT code. If that leaves no O or no metal, the most changed one is added, which is that within 4 Å whose 1s level the defect moves most, up or down. In, Ga and Zn count as bonded to O within 2.65, 2.35 and 2.5 Å, and to H within 2.45, 2.2 and 2.25, and H to O within 1.3.", "film's_making": "The film is modelled by 8 cubic, periodic and stoichiometric cells of 171 atoms, with no surface and no hydrogen of their own. A learned potential cooled each from a melt, at 10 K/ps from 1,900 to 700 K, at no pressure. r²SCAN relaxed the cells to zero pressure, though a cube keeps a shear stress of about 1 GPa, and aged them: it put a vacancy (neutral, and +2) or a proton at each O, or a hydride beside each metal atom, relaxed, undid that and relaxed again, and kept any form that was over 0.04 eV lower with no O–O or metal–metal bond. A wider search can still find lower ones. A sputtered or ALD film isn't made so, and its structure may differ.", "known_errors": "An initial-state shift can have the wrong sign beside a defect: in our first 450 or so defects, r²SCAN's hole added 0.4 to 1.0 eV at a hydroxyl, and took 0.3 to 1.0 eV from a metal with trapped electrons, 0.2 ± 0.1 from a hydride's metal and 0.1 ± 0.2 from an O beside a vacancy. Beside a charged defect that was alone, with no free carriers, the shifts would be roughly 0.2 eV higher for each positive charge and lower for each negative one, which can be 100% of them, and that isn't added. The few drawn atoms leave the zero of the shifts with a hole unsure by about 0.04 eV, or 8% of a shift of 0.5 eV. In five defects' cells, a cutoff of 600 eV or four k-points moved r²SCAN's shifts by at most 0.01 eV, or 2% of their mean size. Between gases, such shifts were within about 5% of those of PySCF with all electrons, though each metal had only two or three gases. No larger cell was tried, and no second code has repeated a film.", "lab_check": "Against hydroxyls' measured O 1s shifts in eight crystalline hydroxides and oxyhydroxides, r²SCAN's were 14% (0.16 eV) off on average, mostly too small, which passes our bar of 25%. LAK's and HSE06's were 12% off. In amorphous InGaZnO₄, ZnGa₂O₄ and ZnAl₂O₄, seven separations of O 1s from a metal's line, less the same in that metal's own oxide, were 92% (0.23 eV) off in r²SCAN, which misses that bar, though the sources themselves scatter by 0.1 to 0.3 eV. The shifts of metal–metal bonds in GaSe and InSe had the right sign and were 33% too small, but are too few for a test. No shift at a vacancy or a hydride was checked.", "series": "XPS shifts: added H atoms in amorphous In–Ga–Zn oxide (In:Ga:Zn = 1:2:1)", "cell": {"name": "cell 4, site 139", "atoms_with_no_defect": "In18 Ga36 Zn18 O99", "side_Å": 12.97, "film's_density_g/cm³": 5.66}, "charge": "−1", "hydrogen_is": "a hydroxyl", "atoms_within_4_Å_of_the_defect_or_described_below,_by_their_numbers_in_this_cell,_xyz_in_Å": "H 171: 0.00 0.00 0.00; O 153: 0.22 0.33 0.88; Zn 71: 2.08 0.66 0.57; Ga 30: -1.19 1.73 1.26; O 129: -2.33 0.30 0.82; O 75: 0.58 -1.32 -2.18; O 115: 2.46 -1.25 0.05; O 126: -0.62 2.77 -0.22; Zn 55: -0.50 -2.55 -1.25; In 10: -1.91 -1.69 1.48; Ga 48: -2.82 0.00 -0.96; O 95: -0.33 -2.90 0.69; Ga 47: 2.37 -0.88 -1.75; O 127: 2.46 1.01 -1.61; O 118: -2.40 -1.93 -0.76; Zn 54: 1.62 -2.71 0.99; O 169: -2.01 0.08 -2.67; O 139: -0.31 1.70 3.06; Ga 50: -0.44 -0.53 -3.49; O 83: 2.11 2.87 0.82; O 92: -3.07 1.98 -1.35; O 147: -1.43 -1.13 3.51; In 6: 0.76 6.03 -1.17; Ga 42: 0.68 3.98 0.37", "about_this_form": ["Its H is bonded as at charge +1, and metals nearby trap the two further electrons. Except in Ga-rich films with no In, such forms nearly always lie over their site's form at +1 in HSE06, even with the Fermi level at the conduction edge.", "The film doesn't go back once this defect is undone, so its changes include a lasting rearrangement."], "atoms": [{"line": "O 1s of atom 153", "is": "a hydroxyl's O", "neighbours_(and_how_many_O_each_metal_has)": "Zn at 1.91 Å (5 O), Ga at 2.02 Å (5 O); H at 0.967 Å", "from_the_defect_Å": 0.97, "in_the_perfect_film": "Ga at 1.85 Å (5 O), Ga at 1.86 Å (4 O), Zn at 1.90 Å (4 O)", "moved_from_there_Å": 1.85, "initial-state_shift_in_r²SCAN_eV": 0.28, "of_which_the_change_from_the_perfect_film_eV": 0.43, "shift_with_the_hole_eV": {"r²SCAN": 1.09, "LAK": 1.22, "HSE06": 1.07}}, {"line": "In 3d of atom 6", "is": "a metal with a share of the trapped electrons", "neighbours": "O at 2.09, 2.12 and 2.21 Å; nearest metal Ga at 2.56 Å", "from_the_defect_Å": 6.19, "in_the_perfect_film": "O at 2.05, 2.09, 2.12, 2.14 and 2.18 Å; nearest metal Ga at 3.01 Å", "moved_from_there_Å": 0.67, "s_electrons_gained_in_r²SCAN": 0.16, "initial-state_shift_in_r²SCAN_eV": 0.28, "of_which_the_change_from_the_perfect_film_eV": 0.48, "shift_with_the_hole_eV": {"r²SCAN": -0.1, "LAK": -0.15, "HSE06": -0.14}}, {"line": "Ga 2p of atom 42", "is": "a metal with a share of the trapped electrons", "neighbours": "O at 1.87, 1.88 and 1.93 Å; nearest metal In at 2.56 Å", "from_the_defect_Å": 4.06, "in_the_perfect_film": "O at 1.80, 1.81, 1.86 and 1.88 Å; nearest metal Ga at 2.99 Å", "moved_from_there_Å": 0.27, "s_electrons_gained_in_r²SCAN": 0.08, "initial-state_shift_in_r²SCAN_eV": 0.0, "of_which_the_change_from_the_perfect_film_eV": 0.27, "shift_with_the_hole_eV": {"r²SCAN": -0.48, "LAK": -0.53, "HSE06": -0.52}}], "other_atoms_within_4_Å": {"columns": "the atom (and its neighbours), its distance from the defect in Å, its initial-state shift in r²SCAN, and the change in that from the perfect film, in eV", "rows": ["Zn 71 (5 O, was 4 O) 2.26 0.01 -0.15", "Ga 30 (5 O) 2.45 -0.28 0.02", "O 129 (InGa2) 2.49 -0.22 -0.24", "O 75 (Ga2Zn) 2.61 0.29 0.08", "O 115 (GaZn2) 2.76 -0.58 -0.33", "O 126 (Ga3, was InGa2) 2.85 -0.28 0.07", "Zn 55 (4 O) 2.88 0.02 -0.06", "In 10 (6 O) 2.95 -0.01 0.07", "Ga 48 (5 O) 2.98 -0.14 -0.20", "O 95 (In2Zn2) 3.00 0.03 -0.01", "Ga 47 (4 O) 3.08 -0.22 0.03", "O 127 (In2GaZn, was InGaZn) 3.11 -0.08 0.34", "O 118 (InGa2Zn) 3.17 -0.20 -0.20", "Zn 54 (4 O) 3.31 0.12 0.01", "O 169 (Ga3) 3.35 0.11 -0.36", "O 139 (Ga3) 3.51 0.42 0.28", "Ga 50 (4 O) 3.56 -0.08 0.03", "O 83 (InGa2Zn, was InGa2) 3.65 -0.17 0.02", "O 92 (Ga3Zn) 3.90 -0.51 0.04", "O 147 (In2GaZn) 3.95 0.45 0.04"]}, "initial-state_shifts_in_r²SCAN_of_the_cell's_98_O_other_than_a_hydroxyl's": {"mean_change_from_the_perfect_film_of_the_12_within_4_Å_eV": -0.02, "greatest_eV": {"here": 0.69, "at_the_same_sites_in_the_perfect_film": 0.71}, "number_over_+0.8_eV": {"here": 0, "at_the_same_sites_in_the_perfect_film": 0}}, "rough_addition_to_the_shifts_beside_the_defect_if_it_were_alone,_with_no_background_or_free_carriers,_as_a_point_charge_in_the_film's_calculated_static_permittivity_eV": -0.22, "mean_seconds_for_one_hole_on_16_vCPUs,_with_the_last_two_starting_from_r²SCAN's_orbitals": {"the start in PBEsol": 269, "r²SCAN": 396, "LAK": 423, "HSE06": 2849}, "run_times": ["r²SCAN ground state, with core levels and field gradients, in VASP, 2 runs (171 to 172 atoms): 735 to 1,137 s each on 16 vCPUs (AMD EPYC, Intel Xeon).", "single points with a core hole in r²SCAN, then LAK, then HSE06, in VASP, 3 runs (172 atoms): 3,432 to 4,844 s each on 16 vCPUs (AMD EPYC, Intel Xeon).", "LAK ground state, with core levels and field gradients, in VASP (172 atoms): 664 s on 16 vCPUs (AMD EPYC).", "HSE06 ground state, with core levels and field gradients, in VASP (172 atoms): 2,766 s on 16 vCPUs (Intel Xeon)."]}